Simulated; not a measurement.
{"formula": "Sc8GeAs5", "space_group": "I-4", "property": "electric field gradients and quadrupole couplings", "method": {"name": "r²SCAN", "program": "dft", "known_error": "In our tests on 74 crystals, none a known magnet or with a U, 83 quadrupole couplings lay typically 10% from the measured ones, but small ones can be far off, and in four salts with nearly degenerate d orbitals Fe's Mössbauer splittings were mostly 1.6 to 3 times too large."}, "notes": ["The gradients are for atoms at rest. Vzz is the tensor's principal value of largest size. A coupling is the size of eQVzz/h, for the isotope's tabulated quadrupole moment Q (Stone, IAEA, INDC(NDS)-0833, 2021). A site's number counts its element's sites in the structure's order.", "The gradients are those of the magnetic state, whose order, uneven filling of the orbitals or slight distortion can give a site a gradient or an asymmetry that the structure's symmetry forbids. Where it makes a site's atoms differ, the largest is given. An NQR line leaves out the hyperfine field of that order, which would split it."], "caution": "Some of these results are doubtful; see the notes after them.", "structure": {"cell": {"a": 8.192, "c": 8.198}, "sites": [["Sc", "8g", 0.0687, 0.1799, 0.3043], ["Sc", "8g", 0.07, 0.3185, 0.9441], ["Ge", "2a", 0, 0, 0], ["As", "2c", 0, 0.5, 0.25], ["As", "8g", 0.124, 0.2503, 0.6242]], "relaxed_in": "r²SCAN", "starting_structure": "a calculated one from the Alexandria database"}, "values": {"sites": {"Sc1": {"Vzz_1e21_V_per_m2": -0.9, "asymmetry": 0.23, "isotope": "45Sc", "quadrupole_coupling_size_MHz": 4.8, "highest_NQR_line_MHz": 1.02}, "Sc2": {"Vzz_1e21_V_per_m2": -0.71, "asymmetry": 0.54, "isotope": "45Sc", "quadrupole_coupling_size_MHz": 3.8, "highest_NQR_line_MHz": 0.789}, "Ge": {"Vzz_1e21_V_per_m2": 4.6, "asymmetry": 0.0, "isotope": "73Ge", "quadrupole_coupling_size_MHz": 21.8, "highest_NQR_line_MHz": 3.64}, "As1": {"Vzz_1e21_V_per_m2": 6.54, "asymmetry": 0.0, "Vzz_axis": "along c", "isotope": "75As", "quadrupole_coupling_size_MHz": 49.2, "highest_NQR_line_MHz": 24.6}, "As2": {"Vzz_1e21_V_per_m2": 6.6, "asymmetry": 0.02, "Vzz_axis": "at right angles to c", "isotope": "75As", "quadrupole_coupling_size_MHz": 49.7, "highest_NQR_line_MHz": 24.8}}}, "ground_state": {"method": "r²SCAN", "program": "dft", "energy_above_hull_meV_per_atom": 52, "magnetic_order": "ferromagnetic"}, "notes_on_the_results": {"notes": ["By Löwdin's projections, As1's p orbital along the axis of Vzz holds 1.36 electrons, and the two across it 1.40 each on average; As2's p orbital along the axis of Vzz holds 1.35 electrons, and the two across it 1.39 each on average. These counts move charge from anions to cations, so they compare only between sites with like neighbours, and to about 0.03 electron. In our tests an imbalance of under 0.2 electron followed the gradient poorly.", "At Sc1, Sc2 and Ge, a coarser mesh of k-points may change the gradient by up to a quarter, or by 0.04 × 10²¹ V/m² where it is small.", "The remaining notes are on the crystal's structure and ground state.", "DFT often gives a metal weak moments that the real one lacks, so this one's may not be real."]}, "run_times": {"this_property": ["r²SCAN single point with electric field gradients, 2 runs (14 atoms, spin-polarised): 35 s (7×7×7 k-mesh) and 65 s (9×9×9 k-mesh) on 16 vCPUs (AMD EPYC).", "r²SCAN single point (14 atoms, 7×7×7 k-mesh, spin-polarised): 1.9 min on 16 vCPUs (Intel Xeon).", "Together these used 57 vCPU-minutes."]}}